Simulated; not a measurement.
{"material": "amorphous Si₇₃Y₂₇ oxynitride with 48% N", "family": "silicate glasses and oxynitrides", "design": {"base": "Si", "second": "Y", "second_percent": 27, "third": null, "third_percent": 0, "fourth": null, "fourth_percent": 0, "nitrogen": 48}, "nominal_atomic_percent": {"N": 28.83, "O": 31.23, "Si": 29.15, "Y": 10.78}, "method": "One cell of this glass, which learned potentials quenched from the melt and DFT then relaxed. One cell's values scatter about the glass's. Springs kept the hot anions from pairing. So fast a quench leaves more disorder than a real glass has, and the composition may really crystallise or unmix. VASP then calculated the cells in r²SCAN+rVV10 at one k-point, without spin. A cell counts as relaxed if no force is over 0.15 eV/Å. A learned potential proposes how the ions follow a strain or a field, and directions in which it slides are pinned. That can leave one cell's modulus a fifth too high. The moduli are Voigt's averages, an upper bound. Neighbours are counted within 1.32 times the cation's usual distance to its three nearest anions, and their means are over the cations. The mean bond length averages each kind of bond's median. The formation energy is from the elements' crystals and molecules, whose runs had their own cutoff and k-meshes, with no correction. The electrons' responses are plain r²SCAN's. The spectrum is of independent electrons on a finer mesh, with the empty bands raised by HSE06's shift. Tauc's line is fitted where α is 30,000 to 200,000 per cm, and no gap is given where it ends well below the cells' lowest transitions. The index is at 633 nm, from ε∞ in a finite field, with that spectrum's dispersion.", "check_against_measurements": {"summary": "Against measurements on dense films and bulk glasses of oxides and oxynitrides, this method's mean error, and its root-mean-square error in a change, were: density 1% low and 5% (45 cases); Young's modulus 18% low and 21% (29 cases); index 1% high and 3% (34 cases); dielectric constant κ 3% low and 37% (76 cases); Tauc gap 13% low and 23% (31 cases, and 1 with no value). Over amorphous materials of all sorts, they were 1% high and 2% for 50 bond lengths, and 1% high and 13% for 53 coordination numbers. No formation energy or thermal conductivity was compared.", "properties": {"density": {"bar": "met", "least_change_taken_as_resolved": "12%"}, "Young's modulus": {"bar": "missed, with an error in a change of 21% (23% among films), against a bar of 11% and 64% for predicting no change", "least_change_taken_as_resolved": "26%"}, "refractive index": {"bar": "missed, with an error in a change of 4.1% among films, against a bar of 3.5% and 19% for predicting no change", "least_change_taken_as_resolved": "7%"}, "dielectric constant κ": {"bar": "missed, with an error in a change of 37% (45% among films), against a bar of 15% and 90% for predicting no change", "least_change_taken_as_resolved": "57%"}, "Tauc gap": {"bar": "missed, with an error in a change of 23%, against a bar of 9% and 39% for predicting no change", "least_change_taken_as_resolved": "26%"}, "mean bond length": {"bar": "missed, with an error in a change of 2.7% among films, against a bar of 2% and 22% for predicting no change", "least_change_taken_as_resolved": "4%"}, "mean coordination number": {"bar": "missed, with an error in a change of 13% (15% among films), against a bar of 10% and 69% for predicting no change", "least_change_taken_as_resolved": "17%"}}}, "atoms_in_the_cell": {"N": 29, "O": 31, "Si": 29, "Y": 11}, "density_g_per_cm3": 3.63, "youngs_modulus_gpa": 144.723, "mean_coordination": 4.625, "mean_bond_length_angstrom": 1.939, "formation_energy_ev_per_atom": -2.238, "static_dielectric_constant": 10.55, "refractive_index": 1.919, "tauc_gap_ev": 4.663, "bulk_modulus_gpa": 106.342, "shear_modulus_gpa": 56.835, "electronic_dielectric_constant": 3.582, "hse06_gap_between_levels_at_gamma_ev": 3.675, "failures": [], "structure_from_the_learned_potential": {"cubic_cell_side_angstrom": 10.735, "positions_angstrom": {"N": [[7.999, 8.269, 6.973], [5.205, 0.361, 8.194], [3.41, 3.442, 1.421], [3.27, 0.626, 2.296], [4.598, 2.471, 3.866], [6.648, 6.065, 7.776], [3.303, 8.632, 1.027], [5.712, 9.665, 4.734], [3.567, 2.628, 6.429], [1.361, 10.466, 0.442], [7.968, 7.198, 0.621], [4.409, 7.771, 3.168], [8.565, 9.709, 4.645], [4.221, 4.999, 8.124], [2.732, 4.515, 3.88], [5.575, 5.089, 2.899], [2.218, 0.868, 8.651], [10.05, 8.768, 1.853], [3.48, 9.019, 8.999], [6.089, 7.028, 5.128], [4.081, 2.674, 9.362], [2.021, 4.683, 9.653], [8.04, 0.347, 7.423], [7.679, 1.185, 9.938], [7.413, 4.613, 5.234], [7.161, 9.246, 2.225], [5.095, 8.273, 7.319], [6.634, 9.287, 9.384], [10.29, 10.227, 6.749]], "O": [[10.21, 5.058, 5.675], [2.488, 6.936, 7.698], [1.623, 7.394, 3.277], [8.407, 4.03, 7.851], [6.057, 3.271, 7.459], [9.463, 3.785, 3.455], [10.602, 8.194, 8.482], [1.493, 2.354, 10.733], [1.438, 1.858, 4.109], [4.018, 0.35, 10.651], [1.997, 9.363, 7.013], [10.511, 2.116, 7.242], [4.784, 4.729, 5.466], [10.262, 0.79, 9.406], [3.019, 0.071, 4.968], [8.884, 9.589, 10.554], [9.834, 0.751, 1.264], [1.749, 4.731, 6.956], [1.72, 7.133, 10.34], [7.931, 3.616, 1.178], [6.133, 5.06, 10.202], [6.99, 0.961, 3.922], [5.689, 2.023, 1.51], [3.284, 6.076, 1.623], [0.564, 5.125, 1.246], [0.972, 10.284, 3.118], [3.452, 7.933, 5.575], [10.197, 5.669, 9.739], [9.025, 6.267, 3.566], [0.362, 7.759, 5.874], [4.55, 6.926, 10.007]], "Si": [[2.226, 0.503, 3.639], [2.825, 3.347, 10.464], [0.916, 5.722, 10.497], [0.157, 10.183, 1.662], [3.158, 7.896, 10.207], [4.889, 8.205, 4.67], [5.949, 5.453, 4.549], [3.851, 0.941, 9.134], [7.134, 4.505, 7.038], [5.148, 9.31, 8.644], [3.327, 8.329, 7.271], [8.449, 8.7, 1.265], [6.533, 7.48, 6.726], [6.946, 0.137, 8.799], [2.613, 5.368, 8.156], [4.423, 3.355, 7.733], [1.188, 0.901, 9.95], [2.98, 7.539, 2.402], [0.448, 8.793, 7.141], [3.873, 4.817, 2.502], [9.056, 4.958, 4.561], [4.256, 2.048, 2.246], [9.689, 0.797, 7.682], [9.007, 0.468, 10.604], [5.408, 5.841, 9.021], [8.555, 9.716, 6.314], [3.779, 3.524, 4.927], [3.02, 10.327, 0.946], [7.12, 10.013, 3.773]], "Y": [[8.591, 7.729, 9.137], [10.452, 4.301, 7.752], [0.95, 3.493, 2.762], [10.078, 8.214, 3.969], [9.026, 5.424, 1.352], [5.815, 7.427, 1.406], [1.916, 6.315, 5.266], [5.224, 0.876, 5.483], [7.073, 2.915, 3.063], [1.725, 1.035, 6.484], [6.493, 2.987, 10.459]]}}, "structure_relaxed_by_dft": {"cubic_cell_side_angstrom": 10.722, "positions_angstrom": {"N": [[7.994, 8.263, 6.965], [5.195, 0.37, 8.185], [3.421, 3.435, 1.416], [3.266, 0.629, 2.297], [4.601, 2.466, 3.859], [6.643, 6.049, 7.759], [3.294, 8.628, 1.028], [5.713, 9.648, 4.737], [3.564, 2.626, 6.414], [1.351, 10.458, 0.438], [7.948, 7.195, 0.614], [4.391, 7.75, 3.17], [8.569, 9.693, 4.639], [4.22, 4.996, 8.104], [2.732, 4.498, 3.867], [5.576, 5.083, 2.889], [2.207, 0.882, 8.637], [10.024, 8.754, 1.85], [3.479, 9.016, 8.983], [6.087, 7.02, 5.117], [4.074, 2.678, 9.35], [2.033, 4.688, 9.655], [8.028, 0.347, 7.418], [7.669, 1.2, 9.928], [7.411, 4.605, 5.235], [7.147, 9.236, 2.227], [5.092, 8.249, 7.317], [6.623, 9.29, 9.384], [10.285, 10.226, 6.751]], "O": [[10.21, 5.07, 5.661], [2.472, 6.924, 7.693], [1.606, 7.37, 3.27], [8.402, 4.007, 7.845], [6.052, 3.262, 7.448], [9.45, 3.76, 3.461], [10.6, 8.194, 8.481], [1.479, 2.362, 0.007], [1.434, 1.852, 4.107], [4.004, 0.36, 10.638], [2.005, 9.359, 7.009], [10.497, 2.125, 7.233], [4.775, 4.73, 5.448], [10.245, 0.803, 9.401], [3.022, 0.064, 4.97], [8.87, 9.584, 10.535], [9.812, 0.752, 1.277], [1.752, 4.71, 6.949], [1.703, 7.14, 10.341], [7.941, 3.597, 1.166], [6.125, 5.08, 10.201], [6.99, 0.955, 3.936], [5.701, 2.004, 1.508], [3.288, 6.07, 1.614], [0.563, 5.123, 1.254], [0.985, 10.256, 3.102], [3.449, 7.913, 5.573], [10.187, 5.664, 9.723], [8.991, 6.242, 3.55], [0.367, 7.764, 5.865], [4.514, 6.91, 9.984]], "Si": [[2.227, 0.494, 3.638], [2.826, 3.348, 10.458], [0.918, 5.719, 10.491], [0.152, 10.162, 1.655], [3.14, 7.904, 10.192], [4.883, 8.193, 4.661], [5.95, 5.447, 4.539], [3.84, 0.944, 9.12], [7.13, 4.493, 7.031], [5.147, 9.302, 8.63], [3.325, 8.31, 7.262], [8.429, 8.695, 1.256], [6.534, 7.469, 6.711], [6.935, 0.15, 8.794], [2.613, 5.359, 8.149], [4.417, 3.352, 7.717], [1.183, 0.911, 9.938], [2.964, 7.529, 2.397], [0.455, 8.794, 7.134], [3.873, 4.81, 2.498], [9.044, 4.942, 4.558], [4.264, 2.043, 2.241], [9.67, 0.806, 7.677], [8.986, 0.475, 10.6], [5.398, 5.84, 9.004], [8.55, 9.711, 6.308], [3.776, 3.516, 4.915], [3.011, 10.321, 0.948], [7.12, 9.995, 3.776]], "Y": [[8.59, 7.711, 9.124], [10.44, 4.3, 7.741], [0.942, 3.476, 2.756], [10.059, 8.178, 3.958], [9.007, 5.422, 1.334], [5.796, 7.394, 1.391], [1.91, 6.302, 5.265], [5.222, 0.874, 5.471], [7.099, 2.892, 3.061], [1.71, 1.026, 6.473], [6.481, 2.998, 10.451]]}}, "run_times": ["melt and quench on the learned potential PET-MAD-S 1.6 (with VASP's single points, to correct its pressure), 6 runs (98 to 100 atoms): 6,427 to 7,202 s each on 4 vCPUs (AMD EPYC).", "r²SCAN+rVV10 relaxation in VASP, 6 runs (98 to 100 atoms): 234 to 618 s each on 16 vCPUs (AMD EPYC, Intel Xeon).", "r²SCAN response to a field in VASP, 4 runs (98 to 100 atoms): 892 to 2,011 s each on 16 vCPUs (AMD EPYC).", "r²SCAN+rVV10 force constants in VASP, 4 runs (98 to 100 atoms): 367 to 812 s each on 16 vCPUs (AMD EPYC, Intel Xeon).", "r²SCAN+rVV10 elastic constants in VASP, 6 runs (98 to 100 atoms): 617 to 1,165 s each on 16 vCPUs (AMD EPYC, Intel Xeon).", "HSE06 levels in VASP, 4 runs (98 to 100 atoms): 120 to 214 s each on 16 vCPUs (AMD EPYC, Intel Xeon).", "r²SCAN optical spectrum in VASP, 4 runs (98 to 100 atoms): 397 to 592 s each on 16 vCPUs (AMD EPYC)."]}